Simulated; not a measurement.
{"material": "amorphous Ti₀.₆Hf₀.₄O₂ on 4H-SiC", "family": "amorphous insulators on GaN and silicon carbide", "design": {"channel": "4H-SiC", "host": "Ti", "guest": "Hf", "share": 0.4, "nitrogen": 0}, "what": "one cell of amorphous Ti₀.₆Hf₀.₄O₂", "formula": "Hf14Ti21O70", "method": "Quenched from the melt with the learned potential PET-MAD, which also gave the vibrations, and relaxed with its cell in r²SCAN (our DFT code). The gap with vibrations is from one snapshot, so its difference from the gap at rest is noisy. A gap is at Γ. It passes over one filled level for every 20 anions, and up to as many empty ones that are spread over fewer than ten atoms. The optical permittivity is from r²SCAN in VASP.", "check_against_measurements": {"summary": "Barriers for holes were compared with 18 photoemission values from three groups, mostly of simple oxides on GaN. A change of insulator within one group's values was 0.63 eV off, against 1.03 eV for predicting no change, but among the metal oxides alone it was hardly better than predicting no change. Barriers for electrons failed the same check (1.6 eV off, no better than no change), and oxynitrides, the interface's own dipole and the other properties are unchecked.", "properties": {"barrier for holes": {"bar": "missed, with an error in a change of 0.63 eV, where 0.5 was allowed and predicting no change gives 1.03", "least_change_taken_as_resolved": "0.65 eV"}}, "failed": {"barrier for electrons": "an error in a change of 1.63 eV, against a bar of 0.50 and 1.60 for predicting no change"}}, "known_limit": "Against 12 measured cases on GaN and SiC, ten of this method's conduction edges were within about 0.8 eV, as often high as low. MgO's was about 3 eV too low, and that of an oxide of Al and Ti 1.5 eV too high. So a change in the barrier for electrons between insulators was no better than predicting none.", "caveats": ["By our own rule, a cell is partly crystallised if its cations' strongest Bragg peak is over half a perfect crystal's. Glassy ones have 0.15 to 0.4 of it, and some lie between.", "The hybrid's gaps of these glasses can miss those of real films by about 2 eV either way. Silica's is 9.9 eV against a measured 8.9 (Afanas'ev and Stesmans, 2000), and MgO's barriers on GaN are 2.3 eV for holes and 0.1 for electrons, against a measured 1.2 and 2.8 (Supardan and colleagues, 2019)."], "quench_ps": 14.1, "partly_crystallised": false, "density_g_cm3": 5.791, "optical_permittivity_zz": 4.647, "gap_ev": {"r2scan": 3.595, "hse06": 4.82, "dielectric_dependent_pbe0": 5.25, "dielectric_dependent_pbe0_with_vibrations": 5.041}, "cations": {"Hf": {"anions_around": 6.357, "median_bond_angstrom": 2.103}, "Ti": {"anions_around": 5.524, "median_bond_angstrom": 1.944}}, "largest_force_left_ev_angstrom": 0.029, "structure_from_learned_potential": {"lattice_angstrom": [[10.995, 0.0, 0.0], [0.0, 10.995, 0.0], [0.0, 0.0, 10.995]], "sites_fractional": [["O", 0.5139, 0.1863, 0.2164], ["Hf", 0.2782, 0.0706, 0.8908], ["Ti", 0.8989, 0.2147, 0.381], ["O", 0.2323, 0.2894, 0.9453], ["Hf", 0.3872, 0.3615, 0.8638], ["O", 0.8095, 0.552, 0.6489], ["O", 0.8609, 0.1648, 0.5369], ["Hf", 0.7294, 0.0266, 0.4953], ["O", 0.6892, 0.2922, 0.0946], ["O", 0.3462, 0.7406, 0.062], ["Ti", 0.8152, 0.4709, 0.3349], ["O", 0.2714, 0.675, 0.6582], ["O", 0.8737, 0.7299, 0.5094], ["Ti", 0.4672, 0.857, 0.0664], ["O", 0.7922, 0.5144, 0.0937], ["O", 0.5829, 0.5928, 0.5936], ["O", 0.0313, 0.231, 0.0922], ["O", 0.6972, 0.0109, 0.0905], ["O", 0.2487, 0.4909, 0.1438], ["Ti", 0.7116, 0.7053, 0.5836], ["O", 0.9906, 0.8226, 0.3495], ["O", 0.0952, 0.4888, 0.5824], ["Ti", 0.4341, 0.1899, 0.361], ["O", 0.7818, 0.3374, 0.7194], ["O", 0.3016, 0.5269, 0.8986], ["O", 0.543, 0.5263, 0.0954], ["O", 0.17, 0.0557, 0.0355], ["Ti", 0.1412, 0.7792, 0.2846], ["O", 0.9105, 0.955, 0.5479], ["O", 0.0217, 0.7301, 0.6932], ["O", 0.0217, 0.463, 0.0507], ["Ti", 0.7629, 0.1822, 0.7848], ["Ti", 0.1636, 0.3436, 0.0801], ["Ti", 0.6503, 0.4485, 0.688], ["O", 0.3892, 0.0232, 0.6411], ["O", 0.3041, 0.0837, 0.3566], ["O", 0.6318, 0.1585, 0.8741], ["O", 0.8763, 0.3308, 0.2516], ["Ti", 0.552, 0.4957, 0.4329], ["O", 0.2383, 0.6373, 0.3377], ["Ti", 0.5448, 0.8305, 0.3769], ["O", 0.5022, 0.6756, 0.3794], ["O", 0.1995, 0.9159, 0.2372], ["O", 0.5508, 0.1058, 0.451], ["O", 0.6656, 0.1065, 0.6514], ["O", 0.0326, 0.2841, 0.6497], ["Ti", 0.9482, 0.426, 0.6318], ["Hf", 0.5757, 0.1418, 0.0439], ["O", 0.4379, 0.384, 0.3033], ["O", 0.3751, 0.2579, 0.5216], ["Ti", 0.2857, 0.4655, 0.3215], ["Hf", 0.9928, 0.079, 0.9542], ["O", 0.8484, 0.6661, 0.9319], ["O", 0.6545, 0.4258, 0.3007], ["Ti", 0.5528, 0.3777, 0.1609], ["Ti", 0.0113, 0.8259, 0.5367], ["O", 0.1742, 0.1467, 0.5591], ["Hf", 0.49, 0.1744, 0.6419], ["O", 0.2653, 0.3926, 0.7079], ["O", 0.6099, 0.3794, 0.5266], ["Ti", 0.2017, 0.3185, 0.5668], ["Ti", 0.2405, 0.6263, 0.0288], ["O", 0.3859, 0.1858, 0.8007], ["O", 0.118, 0.9338, 0.6454], ["O", 0.5227, 0.3479, 0.7343], ["Ti", 0.8083, 0.9607, 0.1928], ["Hf", 0.1748, 0.5536, 0.7469], ["O", 0.4705, 0.3067, 0.0176], ["O", 0.186, 0.3712, 0.4041], ["Hf", 0.3318, 0.6906, 0.4897], ["O", 0.7291, 0.8764, 0.3371], ["O", 0.7611, 0.7591, 0.7277], ["Ti", 0.8385, 0.7337, 0.3358], ["Hf", 0.9433, 0.6317, 0.0873], ["O", 0.1131, 0.1105, 0.8137], ["Hf", 0.2693, 0.9889, 0.5205], ["Hf", 0.8711, 0.341, 0.0693], ["Hf", 0.1505, 0.0964, 0.2146], ["O", 0.1801, 0.817, 0.4668], ["O", 0.4363, 0.0161, 0.0052], ["O", 0.88, 0.3948, 0.4661], ["O", 0.6413, 0.854, 0.5332], ["Hf", 0.0117, 0.0953, 0.6476], ["O", 0.7251, 0.6147, 0.3984], ["O", 0.2414, 0.2549, 0.1969], ["Ti", 0.1227, 0.8335, 0.8103], ["O", 0.2683, 0.898, 0.8455], ["O", 0.6338, 0.5299, 0.8379], ["O", 0.9513, 0.0137, 0.1333], ["O", 0.5883, 0.775, 0.9975], ["Hf", 0.664, 0.6112, 0.9893], ["O", 0.8858, 0.0656, 0.7802], ["O", 0.0121, 0.8979, 0.9034], ["O", 0.1355, 0.6783, 0.8949], ["O", 0.0373, 0.1422, 0.3512], ["O", 0.4038, 0.8632, 0.4616], ["O", 0.503, 0.8803, 0.2235], ["O", 0.8639, 0.221, 0.9332], ["Ti", 0.8865, 0.6532, 0.7686], ["O", 0.3771, 0.5105, 0.4717], ["O", 0.9882, 0.5064, 0.7835], ["O", 0.7917, 0.0943, 0.3259], ["O", 0.8411, 0.7797, 0.1634], ["O", 0.9255, 0.5908, 0.277], ["O", 0.1096, 0.6988, 0.1335]]}, "structure_after_r2scan": {"lattice_angstrom": [[10.893, 0.177, -0.076], [0.177, 11.024, 0.047], [-0.076, 0.047, 11.046]], "sites_fractional": [["O", 0.513, 0.1836, 0.216], ["Hf", 0.2812, 0.0705, 0.8909], ["Ti", 0.8981, 0.21, 0.3789], ["O", 0.236, 0.2832, 0.9474], ["Hf", 0.3875, 0.3573, 0.8615], ["O", 0.8065, 0.556, 0.6523], ["O", 0.8603, 0.1677, 0.5349], ["Hf", 0.7278, 0.0283, 0.4956], ["O", 0.6913, 0.2883, 0.0995], ["O", 0.345, 0.7355, 0.0621], ["Ti", 0.8172, 0.4715, 0.3361], ["O", 0.2739, 0.6702, 0.6562], ["O", 0.8745, 0.7311, 0.51], ["Ti", 0.4603, 0.8565, 0.0645], ["O", 0.7903, 0.5141, 0.0921], ["O", 0.5785, 0.5992, 0.5906], ["O", 0.0347, 0.2296, 0.0938], ["O", 0.7066, 0.0096, 0.0895], ["O", 0.2495, 0.4876, 0.1466], ["Ti", 0.7102, 0.7068, 0.5831], ["O", 0.9873, 0.8254, 0.3511], ["O", 0.0906, 0.4915, 0.5823], ["Ti", 0.4291, 0.1911, 0.3572], ["O", 0.7804, 0.341, 0.7207], ["O", 0.2987, 0.5204, 0.8999], ["O", 0.5398, 0.5245, 0.0913], ["O", 0.1745, 0.0538, 0.0353], ["Ti", 0.1379, 0.779, 0.2839], ["O", 0.9085, 0.9558, 0.5514], ["O", 0.023, 0.7312, 0.6954], ["O", 0.0226, 0.4608, 0.0532], ["Ti", 0.7608, 0.1861, 0.7869], ["Ti", 0.1671, 0.3405, 0.0809], ["Ti", 0.6452, 0.452, 0.6874], ["O", 0.3922, 0.0222, 0.6381], ["O", 0.304, 0.081, 0.3578], ["O", 0.6321, 0.1592, 0.8775], ["O", 0.8805, 0.3307, 0.2537], ["Ti", 0.5529, 0.4975, 0.4279], ["O", 0.2364, 0.6383, 0.3399], ["Ti", 0.5431, 0.8301, 0.3721], ["O", 0.5019, 0.6758, 0.3718], ["O", 0.2015, 0.9116, 0.237], ["O", 0.5511, 0.1092, 0.449], ["O", 0.6675, 0.1089, 0.6513], ["O", 0.0321, 0.286, 0.6508], ["Ti", 0.9454, 0.4293, 0.6335], ["Hf", 0.5785, 0.1392, 0.0468], ["O", 0.4386, 0.3823, 0.3029], ["O", 0.3719, 0.2593, 0.5192], ["Ti", 0.2838, 0.4672, 0.3224], ["Hf", 0.995, 0.0794, 0.9546], ["O", 0.8446, 0.6654, 0.9323], ["O", 0.6549, 0.43, 0.2978], ["Ti", 0.5518, 0.3766, 0.16], ["Ti", 0.0123, 0.8262, 0.5388], ["O", 0.1727, 0.147, 0.5589], ["Hf", 0.4879, 0.1737, 0.6403], ["O", 0.2623, 0.3905, 0.7071], ["O", 0.614, 0.3848, 0.5267], ["Ti", 0.1981, 0.3195, 0.5662], ["Ti", 0.2401, 0.6233, 0.0295], ["O", 0.3868, 0.1835, 0.7978], ["O", 0.1195, 0.9335, 0.6469], ["O", 0.522, 0.347, 0.7314], ["Ti", 0.817, 0.9575, 0.1947], ["Hf", 0.1737, 0.5554, 0.7457], ["O", 0.4724, 0.3067, 0.017], ["O", 0.183, 0.3752, 0.4036], ["Hf", 0.3349, 0.6909, 0.4905], ["O", 0.7268, 0.8734, 0.3321], ["O", 0.7591, 0.7636, 0.7263], ["Ti", 0.8383, 0.7327, 0.338], ["Hf", 0.9415, 0.6299, 0.0893], ["O", 0.1131, 0.1105, 0.8137], ["Hf", 0.2688, 0.9887, 0.5206], ["Hf", 0.8722, 0.3406, 0.0715], ["Hf", 0.1522, 0.0937, 0.2137], ["O", 0.1797, 0.818, 0.4677], ["O", 0.4394, 0.018, 0.0047], ["O", 0.8792, 0.3963, 0.4688], ["O", 0.641, 0.8569, 0.5279], ["Hf", 0.0113, 0.0977, 0.6483], ["O", 0.7277, 0.6151, 0.4002], ["O", 0.2453, 0.2499, 0.1993], ["Ti", 0.1251, 0.8364, 0.8117], ["O", 0.272, 0.8966, 0.8497], ["O", 0.6254, 0.5325, 0.8364], ["O", 0.959, 0.0146, 0.1358], ["O", 0.5865, 0.7769, 0.0003], ["Hf", 0.6584, 0.6099, 0.9873], ["O", 0.8862, 0.0691, 0.7804], ["O", 0.0128, 0.8994, 0.9048], ["O", 0.1371, 0.6799, 0.8943], ["O", 0.039, 0.1355, 0.3515], ["O", 0.4043, 0.8612, 0.4616], ["O", 0.4976, 0.8834, 0.2199], ["O", 0.8649, 0.2243, 0.934], ["Ti", 0.8864, 0.6569, 0.7717], ["O", 0.3795, 0.5107, 0.4688], ["O", 0.9895, 0.5082, 0.7849], ["O", 0.7936, 0.0896, 0.3269], ["O", 0.8455, 0.7804, 0.1636], ["O", 0.9255, 0.589, 0.2769], ["O", 0.1082, 0.6969, 0.1339]]}, "run_times": ["r²SCAN and HSE06 on the channel's crystal in our DFT code (8 atoms): 8 s on 16 vCPUs (Intel Xeon).", "melt, quench and vibrations of the glass with PET-MAD, 6 runs (105 atoms): 894 to 1,101 s each on 4 vCPUs (Intel Xeon).", "r²SCAN relaxation of the glass in our DFT code, 6 runs (105 atoms): 194 to 494 s each on 16 vCPUs (AMD EPYC).", "levels of the glass in our DFT code, once with HSE06 and twice with dielectric-dependent PBE0, 6 runs (105 atoms): 345 to 821 s each on 16 vCPUs (AMD EPYC, Intel Xeon).", "melt and quench of the insulator on the channel with PET-MAD, 10 runs (276 atoms): 770 to 1,872 s each on 16 vCPUs (AMD EPYC, Intel Xeon).", "r²SCAN relaxation of the stack in our DFT code, 10 runs (372 atoms): 232 to 627 s each on 16 vCPUs (AMD EPYC, Intel Xeon)."]}